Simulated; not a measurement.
{"formula": "Mn3Si", "space_group": "Fm-3m", "property": "relaxed structure and ground state", "method": {"name": "PBE0", "program": "dft", "in_general": "The crystal is relaxed with density functional theory in a plane-wave PAW code, using PBE0, a hybrid functional with a quarter of exact exchange, with spin. DFT starts from a learned potential's guess (PET-MAD or PET-OMat) where that lies near the starting structure, and from the starting structure too where the guess goes far. A few collinear magnetic orders are tried wherever a moment survives, and the relaxation keeps the starting symmetry unless such an order lowers it. All this is at 0 K, for perfectly ordered crystals, without zero-point energy, spin–orbit coupling, a Hubbard U or long-range dispersion forces. Here r²SCAN relaxes each crystal first and searches its magnetic orders. PBE0 then relaxes it again on a coarser k-mesh, and its energy is corrected to the usual mesh by the change that r²SCAN shows between the two. In HSE06, where we tested it, that leaves an error of about 2 meV per atom in an insulator, and up to 20 in a metal. Where both functionals give a crystal no moments and a gap of over 0.15 eV, and r²SCAN shows that the coarser mesh displaces its structure, that is corrected in the same way."}, "notes": ["PBE0 began from r²SCAN's result, and ran on a coarser k-mesh. Its energy is corrected to the usual mesh by the change that r²SCAN shows between the two, which in a metal leaves it uncertain by 5 to 20 meV per atom."], "caution": "Some of these results are doubtful; see the notes after them.", "structure": {"cell": {"a": 6.187}, "sites": [["Mn", "4a", 0, 0, 0], ["Mn", "8c", 0.25, 0.25, 0.25], ["Si", "4b", 0.5, 0.5, 0.5]], "relaxed_in": "PBE0", "starting_structure": "a measured one from the Crystallography Open Database", "before_relaxation": {"space_group": "Fm-3m", "cell": {"a": 5.722}, "sites": [["Mn", "4a", 0, 0, 0], ["Mn", "8c", 0.25, 0.25, 0.25], ["Si", "4b", 0.5, 0.5, 0.5]]}}, "values": {"volume_Å3_per_atom": 14.8, "density_g_per_cm3": 5.41, "formation_energy_eV_per_atom": -0.032, "band_gap_eV": 0.0, "magnetic_order": "ferrimagnetic", "net_spin_moment_μB_per_formula_unit": 3.8, "largest_atomic_spin_moment_μB": 4.13}, "measured": ["Measured at an unlisted temperature: a = 5.722 Å (Acta Chemica Scandinavica, 1960; COD 9015794). The relaxed volume is 26.4% larger."], "notes_on_the_results": {"notes": ["Relaxed Mn₃Si: space group Fm-3m, 4 atoms in the primitive cell, 14.80 Å³ per atom, 5.41 g/cm³", "Neighbours: Mn1 has 8 Mn at 2.68 Å and 6 Si at 3.09 Å. Mn2 has 10 Mn (4 at 2.68 and 6 at 3.09 Å) and 4 Si at 2.68 Å. Si has 14 Mn (8 at 2.68 and 6 at 3.09 Å).", "Formation energy: −0.032 eV per atom, from antiferromagnetic δ-Mn (space group Im-3m, not its usual form) and Si (space group Fd-3m).", "Magnetism: ferrimagnetic, with a net moment of 3.80 μB per formula unit (μ₀M = 0.747 T). Spins are opposed in all of the Mn1–Mn2 pairs at 2.68 Å and in none of the Mn2–Mn2 pairs at 3.09 Å. The moments within atomic spheres, whose radii are about 0.4 of each atom's shortest bond and so grow with it, are Mn1 −4.13, Mn2 4.01, Si −0.10 μB. This order is the lowest that a search in r²SCAN found from 13 collinear starts. In r²SCAN itself, the best order with opposed spins lies 124 meV per Mn below parallel spins.", "The d or f electrons can settle in several states. Started with a U on them, they end 136 meV per atom lower than from the usual start, before PBE0 moves any atom, and that state is given. The U itself isn't in the result. In a magnetic alloy or element, PBE0 has several states of the d orbitals, and one of lower symmetry may lie below this one. In our tests in HSE06 one did in four of eight such metals, by 0.04 to 0.21 eV per atom.", "r²SCAN had relaxed the crystal to 11.24 Å³ per atom.", "Band gap (PBE0): none, so it is a metal."], "on_the_method": {"caveats": ["The U itself isn't in the result. In a magnetic alloy or element, PBE0 has several states of the d orbitals, and one of lower symmetry may lie below this one. In our tests in HSE06 one did in four of eight such metals, by 0.04 to 0.21 eV per atom."]}}, "run_times": {"this_calculation": ["r²SCAN single point, 17 runs: from 3 s (4 atoms, 1,024 k-points, spin-polarised, light settings) to 43 s (8 atoms, 432 k-points, spin-polarised, light settings) on 4 vCPUs, summing to 4.5 min.", "r²SCAN relaxation, 4 runs (4 atoms, spin-polarised): from 7 s (1,024 k-points, 6 steps) to 19 s (1,024 k-points, 5 steps) on 4 vCPUs, summing to 56 s.", "r²SCAN relaxation, 6 runs (spin-polarised): from 4 s (4 atoms, 17×17×17 k-mesh, 2 steps) to 21 s (8 atoms, 500 k-points, 12 steps) on 16 vCPUs (AMD EPYC), summing to 51 s.", "r²SCAN single point, 2 runs (spin-polarised, light settings): 55 s (4 atoms, 9×9×9 k-mesh) and 97 s (8 atoms, 512 k-points) on 4 vCPUs.", "PBE0 single point, 4 runs (4 atoms, 8×8×8 k-mesh, spin-polarised): 45 s to 3.6 min each on 16 vCPUs, summing to 6.4 min.", "PBE0 relaxation, 2 runs (4 atoms, spin-polarised): 61 s (7×7×7 k-mesh, 3 steps) and 5.0 min (8×8×8 k-mesh, 8 steps) on 16 vCPUs (AMD EPYC).", "Together these used 4.1 vCPU-hours."]}}